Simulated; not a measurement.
{"formula": "LaNi2SnN", "space_group": "Cmcm", "property": "band gap", "method": {"name": "HSE06, without phonons or spin–orbit coupling", "program": "dft", "known_error": "In our tests HSE06 closed several narrow gaps, of up to 0.3 eV, and an optical one of 0.75 eV. A zero can also be false where the real crystal has a lower symmetry."}, "notes": ["The calculation keeps the crystal's symmetry, so it could miss a gap that needs orbitals or charges to order, or atoms to pair."], "values": {"band_gap_eV": 0.0, "band_gap_with_spin_orbit_eV": null}, "structure": {"cell": {"a": 3.737, "b": 12.169, "c": 7.192}, "sites": [["La", "4c", 0, 0.4665, 0.25], ["Ni", "8f", 0, 0.1513, 0.0494], ["Sn", "4c", 0, 0.7346, 0.25], ["N", "4a", 0, 0, 0]], "relaxed_in": "r²SCAN", "starting_structure": "a calculated one from the Alexandria database"}, "ground_state": {"method": "r²SCAN", "program": "dft", "energy_above_hull_meV_per_atom": 94, "band_gap_eV": 0.0, "band_gap_with_spin_orbit_eV": 0.0, "magnetic_order": "none"}, "notes_on_the_results": {"notes": ["HSE06 with spin–orbit coupling wasn't run, since so plain a metal would have no gap with it either."]}, "run_times": {"this_property": ["HSE06 single point with band energies (10 atoms, 96 k-points, bands at 10 k-points): 49 s on 16 vCPUs (Intel Xeon).", "HSE06 single point (10 atoms, 96 k-points): 18 s on 16 vCPUs (AMD EPYC).", "Together these used 18 vCPU-minutes."]}}